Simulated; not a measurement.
{"formula": "NdPdAs", "space_group": "P6_3/mmc", "property": "orbital make-up of the electronic states", "method": {"name": "r²SCAN, with Löwdin's projections of the states", "program": "our DFT code", "known_error": "In our tests on 61 crystals, our DFT code and VASP agreed within 0.05 eV on a centre and 1 point on a share nine times in ten, but another choice of orbitals often changes a share by 10 to 60% of itself, and typically moves a centre by 0.1 eV, or by 0.3 for an early metal's d and 0.7 for a metal's p."}, "notes": ["Our DFT code projects the states on free atoms' orbitals, made orthogonal by Löwdin's method, and our own script averages over energy, so counts and shares are approximate.", "A shell's centre is the mean energy of the middle 80% of its filled states, over all its element's atoms, and its marks are the means around their 10% and 90% points. Its count includes its share of the bonds, so a formally empty shell has one too.", "Energies are from the Fermi level, and states are counted down to −12 eV, or −17 for Nd 5d, As 4s and As 4p. A shell may have gaps between its marks, so its centre is a mean and needn't be a level. Weight in a distant band can pull a mark far out, and the centre too.", "Densities of states are of both spins, and are converged to about 5%, except beside narrow peaks and in dips. Those at the Fermi level are averaged over about 0.1 eV, so beside a steep edge they take in its tail.", "The rest of the states lies in shells that aren't named, such as most elements' outer s, or in no orbital, as between the atoms. Most metals' empty p shells aren't projected on, so their neighbours' counts and shares take in part of that weight.", "The d shell of Nd is wide enough to take in part of the neighbours' states, so its weight in the filled states and at the Fermi level can be too high.", "The remaining notes are on the crystal's structure and ground state.", "Nd is calculated as trivalent, with its 4f electrons held in the core, so their moment and levels are left out. Its PAW file is pslibrary's, regenerated with an added f projector that was set by agreement with VASP."], "structure": {"cell": {"a": 4.353, "c": 7.852}, "sites": [["Nd", "2a", 0, 0, 0], ["Pd", "2c", "1/3", "2/3", 0.25], ["As", "2d", "1/3", "2/3", 0.75]], "relaxed_in": "r²SCAN", "starting_structure": "a calculated one from the Materials Project"}, "values": {"filled_shells": {"Nd 5d": {"electrons_per_atom": 2.0, "centre_eV": -3.2, "lower_mark_eV": null, "upper_mark_eV": -1.1}, "Pd 4d": {"electrons_per_atom": 9.3, "centre_eV": -3.69, "lower_mark_eV": -5.2, "upper_mark_eV": -2.0}, "As 4s": {"electrons_per_atom": 1.5, "centre_eV": -11.75, "lower_mark_eV": -12.0, "upper_mark_eV": -8.6}, "As 4p": {"electrons_per_atom": 3.9, "centre_eV": -3.59, "lower_mark_eV": -5.6, "upper_mark_eV": -1.3}}, "states_at_the_fermi_level_per_eV_per_atom": 0.28, "mean_states_per_eV_per_atom_in_ranges_from_the_fermi_level": {"−1.5 to 0 eV": 0.36, "−0.3 to 0 eV": 0.11, "0 to 0.3 eV": 0.74, "0 to 1.5 eV": 0.44}, "shares_at_the_fermi_level_percent": {"Nd 5d": 68, "As 4p": 10, "Pd 4d": 8, "As 4s": 1, "the rest": 13}, "states_at_the_fermi_level_per_eV_per_atom_of_its_element": {"Nd 5d": 0.57, "Pd 4d": 0.064, "As 4s": 0.006, "As 4p": 0.084}}, "ground_state": {"method": "r²SCAN", "program": "our DFT code", "energy_above_hull_meV_per_atom": 0, "magnetic_order_without_4f_moments": "none"}, "notes_on_the_results": {"notes": ["Part of Nd 5d lies far down, among the s bands, which pull its lower mark down to −8.0 eV, so that isn't given as a value.", "Within 1.5 eV of the Fermi level the density of states, per eV and atom and averaged over about 0.1 eV, is highest (1.18) at the lower end of that range. Within 1.5 eV of the Fermi level it is lowest (0.075) at −0.25 eV."]}, "run_times": {"this_property": ["Our DFT code, r²SCAN single point with density of states (6 atoms, 500 k-points, 2,601-point k-mesh for the density of states): 32 s on 4 vCPUs (AMD EPYC)."]}}